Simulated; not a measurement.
{"formula": "Ba3Bi2InO9", "space_group": "P-3m1", "property": "Bader charges", "method": {"name": "r²SCAN, with Bader's analysis of the density", "program": "our DFT code", "known_error": "In our tests on over 100 crystals, our DFT code's and VASP's mean charges of an element differed by 0.01 e in the median, and by about 0.3 e at most, in perchlorates, where our DFT code's match a calculation with all the electrons."}, "notes": ["A Bader charge is not an oxidation state: in a salt it's usually smaller, and in an alloy it also counts how the atoms share the space.", "Our own script averages the atoms' charges, and gives any maximum of the density on a bond between two like atoms of a non-metal or metalloid to those atoms.", "Electrons between the atoms, as in an electride, count as an atom's unless the density has a maximum there.", "The values leave out spin–orbit coupling."], "caution": "The crystal's structure or ground state is in some doubt; see the notes after the results.", "structure": {"cell": {"a": 6.048, "c": 7.417}, "sites": [["Ba", "1a", 0, 0, 0], ["Ba", "2d", "1/3", "2/3", 0.338], ["Bi", "2d", "1/3", "2/3", 0.8274], ["In", "1b", 0, 0, 0.5], ["O", "3e", 0.5, 0, 0], ["O", "6i", 0.1667, 0.8333, 0.6678]], "relaxed_in": "r²SCAN", "starting_structure": "a calculated one from the Alexandria database"}, "values": {"mean_charges_e": {"Ba": 1.61, "Bi": 2.41, "In": 1.98, "O": -1.29}, "mean_basin_volumes_Å3": {"Ba": 23.5, "Bi": 12.9, "In": 11.1, "O": 14.2}}, "ground_state": {"method": "r²SCAN", "program": "our DFT code", "energy_above_hull_meV_per_atom": 0, "magnetic_order": "none"}, "notes_on_the_results": {"notes": ["The remaining notes are on the crystal's structure and ground state.", "By the formula's charges, its Bi has a partly filled s shell, so in the real crystal those ions may split into two valences and open a gap. In our tests BaBiO₃, SrBiO₃ and BiO₂ were metals with one Bi site, but had gaps in lower forms with two."]}, "run_times": {"this_property": ["Our DFT code, r²SCAN single point with Bader charges (15 atoms, 448 k-points): 9 s on 16 vCPUs (AMD EPYC)."]}}